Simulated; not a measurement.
{"material": "amorphous Si₄₂La₃₄Al₂₄ oxide", "family": "silicate glasses and oxynitrides", "design": {"base": "Si", "second": "La", "second_percent": 34, "third": "Al", "third_percent": 24, "fourth": null, "fourth_percent": 0, "nitrogen": 0}, "nominal_atomic_percent": {"Al": 8.86, "La": 12.55, "O": 63.1, "Si": 15.5}, "method": "One cell of this glass, which learned potentials quenched from the melt and DFT then relaxed. One cell's values scatter about the glass's. Springs kept the hot anions from pairing. So fast a quench leaves more disorder than a real glass has, and the composition may really crystallise or unmix. VASP then calculated the cells in r²SCAN+rVV10 at one k-point, without spin. A cell counts as relaxed if no force is over 0.15 eV/Å. A learned potential proposes how the ions follow a strain or a field, and directions in which it slides are pinned. That can leave one cell's modulus a fifth too high. The moduli are Voigt's averages, an upper bound. Neighbours are counted within 1.32 times the cation's usual distance to its three nearest anions, and their means are over the cations. The mean bond length averages each kind of bond's median. The formation energy is from the elements' crystals and molecules, whose runs had their own cutoff and k-meshes, with no correction. The electrons' responses are plain r²SCAN's. The spectrum is of independent electrons on a finer mesh, with the empty bands raised by HSE06's shift. Tauc's line is fitted where α is 30,000 to 200,000 per cm, and no gap is given where it ends well below the cells' lowest transitions. The index is at 633 nm, from ε∞ in a finite field, with that spectrum's dispersion.", "check_against_measurements": {"summary": "Against measurements on dense films and bulk glasses of oxides and oxynitrides, this method's mean error, and its root-mean-square error in a change, were: density 1% low and 5% (45 cases); Young's modulus 18% low and 21% (29 cases); index 1% high and 3% (34 cases); dielectric constant κ 3% low and 37% (76 cases); Tauc gap 13% low and 23% (31 cases, and 1 with no value). Over amorphous materials of all sorts, they were 1% high and 2% for 50 bond lengths, and 1% high and 13% for 53 coordination numbers. No formation energy or thermal conductivity was compared.", "properties": {"density": {"bar": "met", "least_change_taken_as_resolved": "12%"}, "Young's modulus": {"bar": "missed, with an error in a change of 21% (23% among films), against a bar of 11% and 64% for predicting no change", "least_change_taken_as_resolved": "26%"}, "refractive index": {"bar": "missed, with an error in a change of 4.1% among films, against a bar of 3.5% and 19% for predicting no change", "least_change_taken_as_resolved": "7%"}, "dielectric constant κ": {"bar": "missed, with an error in a change of 37% (45% among films), against a bar of 15% and 90% for predicting no change", "least_change_taken_as_resolved": "57%"}, "Tauc gap": {"bar": "missed, with an error in a change of 23%, against a bar of 9% and 39% for predicting no change", "least_change_taken_as_resolved": "26%"}, "mean bond length": {"bar": "missed, with an error in a change of 2.7% among films, against a bar of 2% and 22% for predicting no change", "least_change_taken_as_resolved": "4%"}, "mean coordination number": {"bar": "missed, with an error in a change of 13% (15% among films), against a bar of 10% and 69% for predicting no change", "least_change_taken_as_resolved": "17%"}}}, "known_limit": "In the comparison with measurements, five of nine films with much La or Zr had a calculated κ of 1.6 to 1.8 times the measured one, though two of LaLuO₃ had a third too little. So a rise in κ that comes from adding either may not be real.", "atoms_in_the_cell": {"Al": 9, "La": 13, "O": 65, "Si": 16}, "density_g_per_cm3": 4.164, "youngs_modulus_gpa": 66.916, "mean_coordination": 5.237, "mean_bond_length_angstrom": 2.094, "formation_energy_ev_per_atom": -3.326, "bulk_modulus_gpa": 56.718, "shear_modulus_gpa": 25.67, "failures": [], "structure_from_the_learned_potential": {"cubic_cell_side_angstrom": 11.213, "positions_angstrom": {"Al": [[1.294, 8.387, 9.906], [2.352, 10.274, 8.028], [9.442, 7.958, 9.808], [0.865, 0.437, 10.347], [8.053, 7.269, 3.804], [9.516, 0.333, 5.844], [10.971, 3.672, 2.088], [8.634, 9.974, 0.453], [5.391, 11.062, 8.381]], "La": [[6.955, 6.858, 0.737], [11.111, 7.069, 1.782], [10.477, 0.847, 2.15], [0.914, 3.788, 10.055], [3.572, 2.284, 6.854], [10.735, 8.139, 6.627], [7.035, 2.281, 0.281], [6.317, 7.761, 6.93], [0.666, 3.852, 5.099], [3.193, 9.533, 5.305], [4.868, 4.842, 9.439], [6.053, 9.92, 3.384], [2.659, 10.067, 1.216]], "O": [[10.263, 10.521, 4.568], [1.788, 0.619, 7.344], [4.306, 0.212, 4.436], [2.846, 7.9, 9.194], [8.38, 5.811, 2.742], [6.745, 7.787, 2.776], [9.346, 8.25, 0.401], [3.347, 6.848, 4.804], [10.675, 1.52, 6.328], [5.318, 8.863, 5.316], [8.775, 4.145, 4.73], [2.862, 4.482, 5.939], [2.384, 0.566, 2.675], [1.466, 8.049, 3.464], [5.468, 7.253, 9.352], [6.708, 3.48, 9.121], [4.779, 2.615, 10.977], [2.675, 5.35, 10.885], [3.849, 8.712, 2.955], [2.473, 2.056, 4.87], [8.678, 8.172, 7.979], [4.45, 2.473, 3.179], [8.94, 9.822, 9.787], [6.057, 2.771, 5.345], [11.066, 7.83, 9.095], [4.956, 4.868, 4.347], [5.093, 5.366, 0.611], [9.197, 3.297, 2.197], [4.866, 5.861, 6.857], [1.022, 3.127, 7.509], [8.099, 2.35, 7.236], [8.016, 4.903, 7.247], [8.535, 6.42, 9.899], [3.021, 6.188, 2.236], [8.563, 0.57, 0.579], [7.87, 6.542, 5.386], [3.189, 3.266, 9.077], [0.382, 10.906, 0.611], [0.122, 2.52, 3.415], [5.032, 10.972, 1.236], [9.806, 7.926, 3.699], [6.801, 3.604, 2.936], [1.465, 9.156, 6.938], [4.04, 10.06, 7.54], [11.208, 1.346, 9.119], [4.6, 9.665, 10.201], [1.579, 10.168, 9.605], [5.819, 1.036, 7.09], [9.414, 10.474, 7.219], [1.36, 8.205, 0.405], [4.036, 0.911, 8.932], [6.905, 9.382, 0.383], [6.817, 9.963, 8.006], [7.84, 4.546, 0.214], [7.92, 0.811, 5.245], [0.165, 2.738, 0.672], [9.297, 3.867, 9.289], [8.885, 10.058, 2.373], [10.504, 5.251, 0.005], [6.278, 0.302, 10.046], [7.97, 9.127, 4.712], [10.338, 5.756, 6.142], [2.285, 1.44, 10.749], [0.266, 5.103, 2.904], [4.069, 7.627, 0.327]], "Si": [[3.641, 1.985, 10.057], [8.034, 3.62, 8.241], [3.631, 6.061, 0.744], [5.524, 3.421, 3.929], [0.485, 1.605, 7.578], [8.81, 5.32, 5.891], [2.93, 7.403, 3.302], [4.009, 5.517, 5.533], [9.274, 9.472, 3.817], [3.339, 1.327, 3.715], [9.074, 5.015, 10.509], [4.236, 8.084, 9.963], [8.393, 9.784, 8.259], [6.979, 1.703, 6.208], [5.761, 10.434, 11.122], [8.315, 4.242, 3.136]]}}, "structure_relaxed_by_dft": {"cubic_cell_side_angstrom": 11.216, "positions_angstrom": {"Al": [[1.304, 8.389, 9.918], [2.37, 10.283, 8.055], [9.45, 7.961, 9.816], [0.848, 0.441, 10.364], [8.054, 7.27, 3.791], [9.515, 0.339, 5.84], [10.986, 3.657, 2.067], [8.637, 9.964, 0.462], [5.4, 11.067, 8.38]], "La": [[6.942, 6.854, 0.732], [11.122, 7.063, 1.792], [10.446, 0.84, 2.156], [0.907, 3.785, 10.043], [3.582, 2.251, 6.849], [10.754, 8.115, 6.651], [7.038, 2.288, 0.253], [6.328, 7.768, 6.927], [0.677, 3.822, 5.086], [3.183, 9.566, 5.315], [4.848, 4.854, 9.444], [6.054, 9.917, 3.397], [2.683, 10.09, 1.184]], "O": [[10.251, 10.537, 4.556], [1.796, 0.612, 7.346], [4.333, 0.244, 4.485], [2.856, 7.906, 9.201], [8.378, 5.813, 2.73], [6.744, 7.793, 2.769], [9.359, 8.248, 0.407], [3.34, 6.863, 4.819], [10.687, 1.517, 6.32], [5.309, 8.864, 5.322], [8.777, 4.142, 4.718], [2.88, 4.468, 5.921], [2.424, 0.525, 2.698], [1.448, 8.059, 3.483], [5.487, 7.265, 9.373], [6.684, 3.505, 9.093], [4.783, 2.604, 10.979], [2.654, 5.352, 10.898], [3.837, 8.731, 2.956], [2.453, 2.037, 4.884], [8.692, 8.184, 7.983], [4.429, 2.501, 3.197], [8.96, 9.827, 9.796], [6.046, 2.784, 5.352], [11.079, 7.829, 9.109], [4.982, 4.905, 4.344], [5.083, 5.36, 0.615], [9.207, 3.293, 2.181], [4.868, 5.876, 6.87], [1.023, 3.124, 7.518], [8.102, 2.352, 7.229], [8.025, 4.91, 7.235], [8.537, 6.431, 9.894], [3.014, 6.196, 2.253], [8.539, 0.563, 0.59], [7.885, 6.551, 5.377], [3.196, 3.257, 9.076], [0.364, 10.904, 0.624], [0.131, 2.504, 3.389], [5.09, 11.0, 1.249], [9.802, 7.934, 3.683], [6.805, 3.592, 2.935], [1.476, 9.164, 6.956], [4.052, 10.06, 7.55], [11.205, 1.332, 9.117], [4.588, 9.676, 10.237], [1.588, 10.174, 9.63], [5.825, 1.042, 7.098], [9.405, 10.496, 7.22], [1.373, 8.209, 0.417], [4.029, 0.893, 8.937], [6.915, 9.369, 0.351], [6.819, 9.956, 8.021], [7.836, 4.557, 0.209], [7.913, 0.812, 5.231], [0.159, 2.72, 0.644], [9.284, 3.865, 9.289], [8.852, 10.061, 2.377], [10.512, 5.257, 11.206], [6.286, 0.305, 10.031], [7.969, 9.117, 4.721], [10.351, 5.75, 6.136], [2.289, 1.421, 10.763], [0.267, 5.089, 2.888], [4.068, 7.621, 0.337]], "Si": [[3.639, 1.976, 10.061], [8.025, 3.628, 8.229], [3.62, 6.055, 0.758], [5.522, 3.443, 3.932], [0.488, 1.598, 7.578], [8.817, 5.32, 5.877], [2.917, 7.421, 3.316], [4.016, 5.528, 5.537], [9.266, 9.477, 3.819], [3.351, 1.33, 3.733], [9.072, 5.023, 10.504], [4.245, 8.091, 9.98], [8.401, 9.796, 8.268], [6.976, 1.708, 6.201], [5.783, 10.442, 11.122], [8.321, 4.238, 3.119]]}}, "run_times": ["melt and quench on the learned potential PET-MAD-S 1.6 (with VASP's single points, to correct its pressure), 6 runs (103 atoms): 8,447 to 18,039 s each on 4 vCPUs (AMD EPYC).", "r²SCAN+rVV10 relaxation in VASP, 6 runs (103 atoms): 518 to 877 s each on 16 vCPUs (AMD EPYC).", "r²SCAN response to a field in VASP, 4 runs (103 atoms): 1,556 to 2,896 s each on 16 vCPUs (AMD EPYC).", "r²SCAN+rVV10 force constants in VASP, 4 runs (103 atoms): 621 to 1,210 s each on 16 vCPUs (AMD EPYC).", "r²SCAN+rVV10 elastic constants in VASP, 6 runs (103 atoms): 1,532 to 3,199 s each on 16 vCPUs (AMD EPYC).", "HSE06 levels in VASP, 4 runs (103 atoms): 279 to 335 s each on 16 vCPUs (AMD EPYC).", "r²SCAN optical spectrum in VASP, 4 runs (103 atoms): 569 to 1,021 s each on 16 vCPUs (AMD EPYC, Intel Xeon)."]}